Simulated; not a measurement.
{"material": "ZnO/Mg₀.₀₆₂₅Cd₀.₀₆₂₅Zn₀.₈₇₅O on ZnO(0001)", "family": "junctions of wurtzite nitrides and oxides", "design": {"substrate": "ZnO", "face": "0001", "first": "ZnO", "second": "Mg0.0625Cd0.0625Zn0.875O"}, "junction": "ZnO/Mg₀.₀₆₂₅Cd₀.₀₆₂₅Zn₀.₈₇₅O on ZnO(0001)", "substrate": "ZnO", "face": "0001", "method": "VASP. Each layer is strained to the substrate's lattice and relaxed in r²SCAN+rVV10. Its band edges are HSE06's, plus the shift that spin–orbit coupling gives the valence edge in r²SCAN. A superlattice of the two, relaxed in r²SCAN, lines them up. An alloy's conduction edge is the centre of its lowest unfolded valley.", "check_against_measurements": {"summary": "Against ten measured wurtzite junctions, all with GaN or ZnO as one side, changes in the barrier for holes were worse than predicting none. That comes from ScAlN on GaN, which missed a second-hand value (Jin et al., 2020, as quoted by Lonergan et al., 2026) by 0.79 eV. Our DFT code gives the same barrier within 0.01, and the cause is unchecked. Scandium was left out of these rules after that was seen. The other nine missed by 0.07 on average, where their measured barriers average only 0.11 and none is over 0.25, so they miss the bar too. Of four barriers for electrons, two came out at about half the measured value, and one at over twice it. Larger barriers are unchecked, and the gaps weren't scored.", "properties": {"barrier for electrons": {"bar": "missed, with only four measured junctions against the six needed, which were 0.18 eV off on barriers that average 0.33", "least_change_taken_as_resolved": "0.35 eV"}, "barrier for holes": {"bar": "missed, with an error in a change of 0.25 eV, or 0.09 without one junction with scandium, where predicting no change has 0.17 and the bar is half of that", "least_change_taken_as_resolved": "0.35 eV"}}, "failed": {"barrier for holes, counting one junction with scandium, which was then left out of the family": "an error in a change of 0.25 eV, against a bar of 0.09 and 0.17 for predicting no change"}}, "limits": "The atoms are at rest and the interfaces abrupt. Each layer is taken as coherent and uniform, whether or not it could be grown so. This method's gaps are mostly too small, by up to about 0.3 eV in cubic III–V compounds, 0.5 in cubic II–VI ones and 0.9 in ZnO, so it can close a narrow gap that is really open. On this polar face the layers' polarisation gives them fields. The barriers are the steps at the interfaces, without those. An alloy's small cell can split its top valence bands without any strain, which lifts its valence edge. The small cell also mixes the valleys, so the conduction edge can lie 0.3 eV above the cell's lowest level, and is then uncertain by about 0.1. The line-up is the mean over two cuts of the alloy's cell, of which the first is shown.", "definition": "A barrier is the step in energy that a carrier meets in passing from the first layer into the second, as the mean of the superlattice's two interfaces. For electrons it is the second layer's conduction edge less the first's, and for holes the first layer's valence edge less the second's.", "barriers_eV": {"HSE06": {"electrons": -0.053, "holes": 0.003}, "HSE06 with spin–orbit coupling": {"electrons": -0.053, "holes": 0.01}}, "alignment_as_calculated": "of type II, with electrons in the second layer and holes in the first, whose edges lie 2.42 eV apart, though its smaller barrier is near enough to zero for the method's error to change the type", "fields_along_0001_in_the_superlattices_layers_MV_per_cm": [1.5, -0.5], "first_layer": {"material": "ZnO", "cell": "four atoms", "unstrained_a_by_Vegards_law_A": 3.228, "mean_strain_in_plane_percent": 0.0, "strain_along_growth_axis_percent": -0.02, "mean_tensile_stress_in_plane_GPa": -0.1, "mean_bond_lengths_A": {"Zn–O": 1.97}, "band_gap_eV": {"HSE06": 2.491, "HSE06 with spin–orbit coupling": 2.472}, "HSE06_valleys_above_conduction_edge_eV": {"Γ": [-0.0], "U": [4.82, 4.82, 4.82], "M": [5.35, 5.35, 5.35], "K": [6.86]}, "r2SCAN_splitting_of_top_two_valence_bands_eV": 0.036, "structure_before_relaxing": {"cell_A": [[3.228, 0.0, 0.0], [-1.614, 2.796, 0.0], [0.0, 0.0, 5.214]], "symbols": ["Zn", "O", "Zn", "O"], "positions_A": [[0.0, 1.864, 1.304], [0.0, 1.864, 3.259], [1.614, 0.932, 3.91], [1.614, 0.932, 0.652]]}, "structure_after_relaxing": {"cell_A": [[3.228, 0.0, 0.0], [-1.614, 2.796, 0.0], [0.0, 0.0, 5.213]], "symbols": ["Zn", "O", "Zn", "O"], "positions_A": [[0.0, 1.864, 1.293], [-0.0, 1.864, 3.268], [1.614, 0.932, 3.899], [1.614, 0.932, 0.662]]}}, "second_layer": {"material": "Mg0.0625Cd0.0625Zn0.875O", "cell": "one special quasirandom structure of 32 atoms", "unstrained_a_by_Vegards_law_A": 3.252, "mean_strain_in_plane_percent": -0.74, "strain_along_growth_axis_percent": 0.6, "mean_tensile_stress_in_plane_GPa": -1.6, "mean_bond_lengths_A": {"Cd–O": 2.153, "Mg–O": 1.956, "Zn–O": 1.969}, "band_gap_eV": {"HSE06": 2.441, "HSE06 with spin–orbit coupling": 2.428}, "HSE06_valleys_above_conduction_edge_eV": {"Γ": [0.0], "U": [4.72, 4.73, 4.72], "M": [5.22, 5.22, 5.22], "K": [6.51]}, "r2SCAN_splitting_of_top_two_valence_bands_by_strain_and_the_cells_low_symmetry_eV": 0.033, "structure_before_relaxing": {"cell_A": [[6.456, 0.0, 0.0], [-3.228, 5.591, 0.0], [0.0, 0.0, 10.551]], "symbols": ["Mg", "O", "Zn", "O", "Zn", "O", "Zn", "O", "Zn", "O", "Cd", "O", "Zn", "O", "Zn", "O", "Zn", "O", "Zn", "O", "Zn", "O", "Zn", "O", "Zn", "O", "Zn", "O", "Zn", "O", "Zn", "O"], "positions_A": [[0.0, 1.864, 1.319], [0.0, 1.864, 3.297], [1.614, 0.932, 3.957], [1.614, 0.932, 0.659], [0.0, 1.864, 6.594], [0.0, 1.864, 8.573], [1.614, 0.932, 9.232], [1.614, 0.932, 5.935], [-1.614, 4.659, 1.319], [-1.614, 4.659, 3.297], [0.0, 3.727, 3.957], [0.0, 3.727, 0.659], [-1.614, 4.659, 6.594], [-1.614, 4.659, 8.573], [0.0, 3.727, 9.232], [0.0, 3.727, 5.935], [3.228, 1.864, 1.319], [3.228, 1.864, 3.297], [4.842, 0.932, 3.957], [4.842, 0.932, 0.659], [3.228, 1.864, 6.594], [3.228, 1.864, 8.573], [4.842, 0.932, 9.232], [4.842, 0.932, 5.935], [1.614, 4.659, 1.319], [1.614, 4.659, 3.297], [3.228, 3.727, 3.957], [3.228, 3.727, 0.659], [1.614, 4.659, 6.594], [1.614, 4.659, 8.573], [3.228, 3.727, 9.232], [3.228, 3.727, 5.935]]}, "structure_after_relaxing": {"cell_A": [[6.456, 0.0, 0.0], [-3.228, 5.591, 0.0], [0.0, 0.0, 10.567]], "symbols": ["Mg", "O", "Zn", "O", "Zn", "O", "Zn", "O", "Zn", "O", "Cd", "O", "Zn", "O", "Zn", "O", "Zn", "O", "Zn", "O", "Zn", "O", "Zn", "O", "Zn", "O", "Zn", "O", "Zn", "O", "Zn", "O"], "positions_A": [[-0.0, 1.855, 1.261], [-0.0, 1.751, 3.204], [1.598, 0.932, 3.951], [1.623, 0.948, 0.648], [0.0, 1.823, 6.675], [0.0, 1.85, 8.641], [1.637, 0.938, 9.254], [1.604, 0.929, 5.938], [-1.618, 4.669, 1.252], [-1.719, 4.723, 3.212], [-0.0, 3.732, 4.038], [-0.0, 3.72, 0.648], [-1.651, 4.677, 6.653], [-1.631, 4.667, 8.621], [-0.0, 3.739, 9.226], [0.0, 3.725, 6.201], [3.228, 1.847, 1.34], [3.228, 1.858, 3.325], [4.858, 0.932, 3.951], [4.833, 0.948, 0.648], [3.228, 1.861, 6.573], [3.228, 1.862, 8.549], [4.819, 0.939, 9.254], [4.852, 0.929, 5.938], [1.618, 4.668, 1.252], [1.719, 4.723, 3.212], [3.228, 3.732, 3.937], [3.228, 3.699, 0.648], [1.652, 4.677, 6.653], [1.631, 4.667, 8.621], [3.228, 3.704, 9.253], [3.228, 3.731, 5.928]]}}, "superlattice_before_relaxing": {"cell_A": [[6.456, 0.0, 0.0], [-3.228, 5.591, 0.0], [0.0, 0.0, 31.49]], "symbols": ["Zn", "O", "Zn", "O", "Zn", "O", "Zn", "O", "Zn", "O", "Zn", "O", "Zn", "O", "Zn", "O", "Zn", "O", "Zn", "O", "Zn", "O", "Zn", "O", "Zn", "O", "Zn", "O", "Zn", "O", "Zn", "O", "Zn", "O", "Zn", "O", "Zn", "O", "Zn", "O", "Zn", "O", "Zn", "O", "Zn", "O", "Zn", "O", "Mg", "O", "Zn", "O", "Zn", "O", "Zn", "O", "Zn", "O", "Cd", "O", "Zn", "O", "Zn", "O", "Zn", "O", "Zn", "O", "Zn", "O", "Zn", "O", "Zn", "O", "Zn", "O", "Zn", "O", "Zn", "O", "Mg", "O", "Zn", "O", "Zn", "O", "Cd", "O", "Zn", "O", "Zn", "O", "Zn", "O", "Zn", "O"], "positions_A": [[0.0, 1.864, 1.293], [-0.0, 1.864, 3.268], [1.614, 0.932, 3.899], [1.614, 0.932, 0.662], [0.0, 1.864, 6.506], [-0.0, 1.864, 8.481], [1.614, 0.932, 9.112], [1.614, 0.932, 5.875], [0.0, 1.864, 11.719], [-0.0, 1.864, 13.694], [1.614, 0.932, 14.325], [1.614, 0.932, 11.088], [-1.614, 4.659, 1.293], [-1.614, 4.659, 3.268], [-0.0, 3.727, 3.899], [0.0, 3.727, 0.662], [-1.614, 4.659, 6.506], [-1.614, 4.659, 8.481], [-0.0, 3.727, 9.112], [0.0, 3.727, 5.875], [-1.614, 4.659, 11.719], [-1.614, 4.659, 13.694], [-0.0, 3.727, 14.325], [0.0, 3.727, 11.088], [3.228, 1.864, 1.293], [3.228, 1.864, 3.268], [4.842, 0.932, 3.899], [4.842, 0.932, 0.662], [3.228, 1.864, 6.506], [3.228, 1.864, 8.481], [4.842, 0.932, 9.112], [4.842, 0.932, 5.875], [3.228, 1.864, 11.719], [3.228, 1.864, 13.694], [4.842, 0.932, 14.325], [4.842, 0.932, 11.088], [1.614, 4.659, 1.293], [1.614, 4.659, 3.268], [3.228, 3.727, 3.899], [3.228, 3.727, 0.662], [1.614, 4.659, 6.506], [1.614, 4.659, 8.481], [3.228, 3.727, 9.112], [3.228, 3.727, 5.875], [1.614, 4.659, 11.719], [1.614, 4.659, 13.694], [3.228, 3.727, 14.325], [3.228, 3.727, 11.088], [-0.0, 1.855, 16.9], [-0.0, 1.751, 18.843], [1.598, 0.932, 19.59], [1.623, 0.948, 16.287], [0.0, 1.823, 22.314], [0.0, 1.85, 24.28], [1.637, 0.938, 24.893], [1.604, 0.929, 21.577], [-1.618, 4.669, 16.891], [-1.719, 4.723, 18.851], [-0.0, 3.732, 19.677], [-0.0, 3.72, 16.286], [-1.651, 4.677, 22.292], [-1.631, 4.667, 24.26], [-0.0, 3.739, 24.865], [0.0, 3.725, 21.84], [3.228, 1.847, 16.979], [3.228, 1.858, 18.964], [4.858, 0.932, 19.59], [4.833, 0.948, 16.287], [3.228, 1.861, 22.212], [3.228, 1.862, 24.188], [4.819, 0.939, 24.893], [4.852, 0.929, 21.577], [1.618, 4.668, 16.891], [1.719, 4.723, 18.851], [3.228, 3.732, 19.576], [3.228, 3.699, 16.287], [1.652, 4.677, 22.292], [1.631, 4.667, 24.26], [3.228, 3.704, 24.892], [3.228, 3.731, 21.567], [-0.0, 1.855, 27.467], [-0.0, 1.751, 29.41], [1.598, 0.932, 30.157], [1.623, 0.948, 26.854], [-1.618, 4.669, 27.458], [-1.719, 4.723, 29.418], [-0.0, 3.732, 30.244], [-0.0, 3.72, 26.854], [3.228, 1.847, 27.546], [3.228, 1.858, 29.531], [4.858, 0.932, 30.157], [4.833, 0.948, 26.854], [1.618, 4.668, 27.458], [1.719, 4.723, 29.418], [3.228, 3.732, 30.143], [3.228, 3.699, 26.854]]}, "superlattice_after_relaxing": {"cell_A": [[6.456, 0.0, 0.0], [-3.228, 5.591, 0.0], [0.0, 0.0, 31.49]], "symbols": ["Zn", "O", "Zn", "O", "Zn", "O", "Zn", "O", "Zn", "O", "Zn", "O", "Zn", "O", "Zn", "O", "Zn", "O", "Zn", "O", "Zn", "O", "Zn", "O", "Zn", "O", "Zn", "O", "Zn", "O", "Zn", "O", "Zn", "O", "Zn", "O", "Zn", "O", "Zn", "O", "Zn", "O", "Zn", "O", "Zn", "O", "Zn", "O", "Mg", "O", "Zn", "O", "Zn", "O", "Zn", "O", "Zn", "O", "Cd", "O", "Zn", "O", "Zn", "O", "Zn", "O", "Zn", "O", "Zn", "O", "Zn", "O", "Zn", "O", "Zn", "O", "Zn", "O", "Zn", "O", "Mg", "O", "Zn", "O", "Zn", "O", "Cd", "O", "Zn", "O", "Zn", "O", "Zn", "O", "Zn", "O"], "positions_A": [[0.0, 1.827, 1.336], [0.0, 1.83, 3.301], [1.628, 0.923, 3.928], [1.61, 0.934, 0.621], [0.001, 1.84, 6.512], [0.0, 1.836, 8.484], [1.609, 0.898, 9.119], [1.62, 0.906, 5.894], [0.0, 1.838, 11.739], [-0.0, 1.851, 13.713], [1.628, 0.918, 14.324], [1.608, 0.903, 11.092], [-1.648, 4.682, 1.334], [-1.629, 4.654, 3.3], [0.001, 3.711, 3.882], [0.0, 3.731, 0.882], [-1.608, 4.627, 6.513], [-1.611, 4.628, 8.485], [0.0, 3.696, 9.123], [0.001, 3.699, 5.865], [-1.613, 4.632, 11.731], [-1.613, 4.641, 13.704], [-0.001, 3.719, 14.347], [0.0, 3.7, 11.096], [3.228, 1.867, 1.264], [3.228, 1.851, 3.244], [4.829, 0.923, 3.928], [4.847, 0.934, 0.621], [3.229, 1.835, 6.535], [3.228, 1.832, 8.503], [4.848, 0.898, 9.119], [4.838, 0.906, 5.894], [3.228, 1.837, 11.7], [3.228, 1.849, 13.671], [4.827, 0.918, 14.324], [4.848, 0.903, 11.092], [1.649, 4.682, 1.334], [1.63, 4.654, 3.3], [3.228, 3.7, 3.929], [3.228, 3.736, 0.619], [1.609, 4.627, 6.512], [1.612, 4.628, 8.485], [3.228, 3.701, 9.117], [3.229, 3.694, 5.895], [1.613, 4.632, 11.731], [1.612, 4.641, 13.704], [3.228, 3.702, 14.327], [3.228, 3.707, 11.09], [-0.0, 1.848, 16.906], [-0.0, 1.759, 18.844], [1.602, 0.954, 19.589], [1.616, 0.948, 16.29], [-0.0, 1.849, 22.302], [-0.0, 1.876, 24.268], [1.637, 0.96, 24.868], [1.604, 0.955, 21.575], [-1.622, 4.675, 16.908], [-1.72, 4.742, 18.865], [-0.001, 3.74, 19.665], [-0.001, 3.717, 16.327], [-1.65, 4.701, 22.275], [-1.628, 4.69, 24.243], [-0.0, 3.763, 24.851], [-0.0, 3.749, 21.829], [3.227, 1.853, 16.961], [3.228, 1.876, 18.955], [4.853, 0.954, 19.589], [4.839, 0.948, 16.29], [3.228, 1.888, 22.201], [3.228, 1.888, 24.175], [4.819, 0.961, 24.868], [4.851, 0.955, 21.575], [1.621, 4.675, 16.908], [1.719, 4.742, 18.865], [3.227, 3.746, 19.573], [3.227, 3.71, 16.294], [1.65, 4.701, 22.275], [1.628, 4.69, 24.244], [3.228, 3.731, 24.867], [3.228, 3.755, 21.562], [0.0, 1.873, 27.435], [0.0, 1.769, 29.378], [1.601, 0.956, 30.126], [1.621, 0.972, 26.83], [-1.618, 4.693, 27.438], [-1.721, 4.744, 29.397], [-0.0, 3.749, 30.205], [-0.0, 3.74, 26.84], [3.228, 1.877, 27.511], [3.228, 1.882, 29.498], [4.855, 0.956, 30.126], [4.835, 0.971, 26.83], [1.618, 4.693, 27.438], [1.721, 4.744, 29.397], [3.228, 3.752, 30.122], [3.228, 3.729, 26.83]]}, "run_times": ["r²SCAN+rVV10 relaxation of a strained layer in VASP, 2 runs (4 to 32 atoms): 170 to 2,276 s each on 16 vCPUs (AMD EPYC, Intel Xeon).", "r²SCAN and HSE06 levels of a strained layer in VASP, 2 runs (4 to 32 atoms): 267 to 4,387 s each on 16 vCPUs (AMD EPYC, Intel Xeon).", "r²SCAN levels of a strained layer, without and with spin–orbit coupling, in VASP, 2 runs (4 to 32 atoms): 101 to 1,021 s each on 16 vCPUs (AMD EPYC).", "r²SCAN relaxation of the superlattice in VASP, 2 runs (96 atoms): 1,898 to 1,977 s each on 60 vCPUs (AMD EPYC, Intel Xeon)."]}